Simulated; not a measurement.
{"formula": "Nd2Co3Al9", "space_group": "Cmcm", "property": "pair of antisites", "of": {"defect": "Al and Co on each other's sites", "charge": 0}, "method": {"name": "r²SCAN supercell, relaxed in a fixed cell", "program": "our DFT code", "known_error": "It wasn't checked against measurement; in our tests larger cells changed it by up to 0.52 eV, and may change it by more where the two atoms aren't neighbours or leave their sites."}, "notes": ["Two nearby atoms of unlike elements, from among Al, Co and Nd, were exchanged in a supercell of 84 atoms that repeats every 9.4 Å, and all atoms were relaxed in the fixed cell.", "An element's sites are numbered in the order in which the structure lists them.", "The remaining notes are on the crystal's structure and ground state.", "Nd is calculated as trivalent, with its 4f electrons held in the core, so their moment and levels are left out. Its PAW file is pslibrary's, regenerated with an added f projector that was set by agreement with VASP.", "r²SCAN puts the magnetic metals Cr, Fe and Co too low in energy beside many of their compounds, so one that has been made can seem unstable, most of all where that element is among its competing phases."], "values": {"energy_to_exchange_two_nearby_atoms_eV": 1.07}, "structure": {"cell": {"a": 12.775, "b": 7.516, "c": 9.397}, "sites": [["Nd", "8g", 0.1601, 0.1681, 0.25], ["Co", "4a", 0, 0, 0], ["Co", "8e", 0.33, 0, 0], ["Al", "4c", 0, 0.871, 0.25], ["Al", "8f", 0, 0.3331, 0.033], ["Al", "8g", 0.1059, 0.556, 0.25], ["Al", "16h", 0.1679, 0.1674, 0.5699]], "relaxed_in": "r²SCAN", "starting_structure": "a calculated one from the Materials Project"}, "ground_state": {"method": "r²SCAN", "program": "our DFT code", "energy_above_hull_meV_per_atom": 24, "magnetic_order_without_4f_moments": "none"}, "notes_on_the_results": {"notes": ["The cheapest pair that stays exchanged is Al1–Co1 (2.54 Å), whose exchange takes 1.07 eV.", "The mean distance to the atoms that were nearest to each site goes from 2.69 to 2.64 Å with Co on Al1's site (7 Al and 1 Co, which end at 2.57 to 2.77 Å) and from 2.55 to 2.69 Å with Al on Co1's site (1 Co and 7 Al).", "The exchanged atoms' moments: Co +1.6 μB, against +0.0 on its own site. Each is counted in a sphere whose size follows the atom's shortest bond, so part of a change can come from that. It has a moment of 1.95 μB.", "A learned potential (PET-OMat) gave DFT its first guesses, and found no other low minimum by pushing the atoms around this pair, leaving aside any in which it goes back. Also relaxed: Al3–Co2 (2.52 Å), 0.17 eV higher; Al4–Co1 (2.57 Å), 0.17 eV higher; Al4–Co2 (2.51 Å), 0.18 eV higher; Al4–Co2 (2.58 Å), 0.21 eV higher; Al2–Co1 (2.52 Å), 0.34 eV higher; Al1–Co2 (4.24 Å), 0.43 eV higher; Al2–Co2 (2.53 Å), 0.44 eV higher; Al3–Co1 (4.30 Å), 0.52 eV higher; Al3–Nd (3.00 Å), 1.24 eV higher. That comparison is only on the relaxation's coarser k-points. Co2–Nd (3.44 Å) doesn't count, since on relaxing one of the two atoms goes back to its own site. Further pairs were relaxed only with that potential, which puts Al3–Nd (3.11 Å), Al4–Nd (3.04 Å), Al1–Nd (3.03 Å) and 3 more higher, though it can misrank them, but can't rule out Co1–Nd (3.36 Å)."]}, "run_times": {"this_property": ["The learned potential PET-OMat, relaxations of a supercell with an antisite pair (84 atoms, 18 defect positions): 1.9 min on 16 vCPUs (AMD EPYC).", "Our DFT code, r²SCAN relaxation in a fixed cell, 22 runs (84 atoms, 16 k-points): from 57 s (5 steps) to 8.1 min (spin-polarised, 12 steps) on 16 vCPUs (AMD EPYC), summing to 56 min.", "Our DFT code, r²SCAN single point, 23 runs: from 21 s (28 atoms, 360 k-points) to 7.1 min (84 atoms, 120 k-points, spin-polarised) on 16 vCPUs, summing to 52 min.", "Our DFT code, r²SCAN single point (28 atoms, 48 k-points): 21 s on 4 vCPUs (AMD EPYC).", "Together these used 29 vCPU-hours.", "Its runs, timed or not, include those on the perfect crystal."]}}